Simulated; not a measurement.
{"material": "Fm-3m Pt(111) on Pbcn FeAl₃Si₂(110)", "family": "joints between two conductors", "design": {"substrate": "FeAl3Si2", "film": "Pt", "fit": 1}, "method": "One abrupt interface between two stoichiometric slabs in vacuum, at 0 K, with the film strained to the substrate. Indices are on the axes of each space group's standard setting. Each crystal was relaxed beforehand in r²SCAN+rVV10 in VASP. The learned potential PET-MAD ranked its faces and endings, and with D3 chose the arrangement, and but for magnetic metals and some other magnets set the film's thinning and inner displacements and each slab's far face, which DFT holds as they are. r²SCAN+rVV10 in our DFT code (PAW, 480 eV, dipole correction) relaxed up to 6 Å on each side of the interface, and the same atoms of each slab alone, for up to three pairs of endings. The values are those of the pair with the highest work of separation less the cost of its two cuts, which is the potential's less what the bare slabs gain in DFT.", "check_against_measurements": {"summary": "The works were compared with published values for 30 pairs. The 6 pairs of solid elements, whose values rest on estimated surface energies, were 0.27 J/m² off (root mean square), but the 24 of a metal on a carbide, nitride or boride, mostly measured as liquid drops and then raised by 28% (the median by which the solid metals' calculated surface energies exceed their liquids' measured surface tensions), were 1.3 J/m² too high on average, and their differences hardly beat predicting none (1.15 against 1.26 J/m²). The work functions of 41 faces, nearly all of elements, were 0.31 eV off, and 0.11 eV too low on average. Works between other compounds, and the distance, are unchecked. About a fifth of the library was added after this comparison: most of its magnets, ordered alloys and semimetals, every crystal of over 24 atoms, and those with Pr, Nd or a noble gas.", "properties": {"work of separation": {"bar": "missed, with an error in a change of 1.18 J/m², against a bar of 0.45 and 1.44 for predicting no change", "least_change_taken_as_resolved": "1.45 J/m²"}, "contact potential": {"bar": "missed, with an error in a change of 0.41 eV, against a bar of 0.30 and 0.82 for predicting no change", "least_change_taken_as_resolved": "0.45 eV"}}}, "warnings": ["Nothing tests how far the two crystals would react in time, or whether this interface could be grown. Other faces, endings or oxygen contents can give very different values."], "substrate": {"formula": "FeAl3Si2", "space_group": "Pbcn", "lattice_lengths_A": [6.012, 6.014, 9.382], "face": "(110)", "cells_in_the_ending": 1, "outer_planes_before_relaxing": "Al₄Si₄, Al₂Si₂ at 1.3 Å, Fe₄Al₄ at 2.2 Å, Al₂Si₂ at 3.0 Å", "on_the_relaxed_bare_face": "each element's outermost atom lies at a depth of 0.0 Å for Si, 0.0 Å for Al and 2.3 Å for Fe", "bare_work_function_eV": 4.63}, "film": {"formula": "Pt", "space_group": "Fm-3m", "lattice_lengths_A": [3.935, 3.935, 3.935], "face": "(111)", "cells_in_the_ending": 1, "outer_planes_before_relaxing": "Pt, Pt at 2.3 Å", "note": "The lattice lengths are the unstrained crystal's, and the bare levels the strained film's.", "bare_work_function_eV": 5.86}, "fit": "12 cells of Pt(111) on 1 of FeAl₃Si₂(110), with [01-1] along [1-10], in 79.8 Å² and 144 atoms; the film is strained by +1.9% and −2.7% in the plane and +0.7% along its normal", "values": {"work_of_separation_J_per_m2": 4.47, "shortest_distance_across_A": 2.29, "contact_potential_eV": 1.23}, "standard_errors": {}, "definitions": {"work_of_separation_J_per_m2": "The energy to part the interface into two relaxed slabs, with the film still strained.", "shortest_distance_across_A": "The shortest distance between an atom of the substrate and one of the film.", "contact_potential_eV": "The film's work function less the substrate's, on the bare faces that join."}, "search": ["the learned potential PET-MAD, with D3's dispersion, relaxed 32 placings of 2 pairs of endings, and has a work of separation of 4.65 J/m² for this one", "FeAl₃Si₂ ends, before relaxing and in one cell of its face, in Al₄Si₄, Al₂Si₂ at 1.3 Å, Fe₄Al₄ at 2.2 Å, Al₂Si₂ at 3.0 Å"], "other_endings": ["in the same DFT with FeAl₃Si₂ ending in Al₂Si₂, Fe₄Al₄ at 1.0 Å, Al₂Si₂ at 1.8 Å, which ranks 0.20 J/m² behind: contact potential +1.43 eV and work of separation 4.25 J/m², with a bare work function of 4.43 eV for FeAl₃Si₂ and Pt–Si nearest across (its joined cell's furthest atom, of Pt, moved 1.15 Å)"], "bonding": "shortest distance across 2.29 Å (Pt–Si, the film's atom first); contacts within 1.17 times their covalent radii and 0.7 Å of both atoms' shortest: Pt–Si 18.8 per nm² at 2.29–2.65 Å, Pt–Al 21.3 per nm² at 2.42–2.80 Å", "structure": {"cell_A": [[8.503, 0.0, 0.0], [0.0, 9.382, 0.0], [0.0, 0.0, 38.4]], "symbols": "Al Al Si Si Fe Fe Al Al Al Al Fe Fe Si Si Al Al Si Si Al Al Al Al Si Si Al Al Si Si Fe Fe Al Al Al Al Fe Fe Si Si Al Al Si Si Al Al Al Al Si Si Al Al Si Si Fe Fe Al Al Al Al Fe Fe Si Si Al Al Si Si Al Al Al Al Si Si Pt Pt Pt Pt Pt Pt Pt Pt Pt Pt Pt Pt Pt Pt Pt Pt Pt Pt Pt Pt Pt Pt Pt Pt Pt Pt Pt Pt Pt Pt Pt Pt Pt Pt Pt Pt Pt Pt Pt Pt Pt Pt Pt Pt Pt Pt Pt Pt Pt Pt Pt Pt Pt Pt Pt Pt Pt Pt Pt Pt Pt Pt Pt Pt Pt Pt Pt Pt Pt Pt Pt Pt", "substrate_atoms": 72, "positions_from_the_learned_potential_A": [[6.35, 8.01, 6.93], [2.1, 6.08, 6.91], [6.36, 1.52, 7.29], [2.1, 3.17, 7.29], [4.19, 7.02, 7.8], [8.45, 7.05, 7.8], [4.17, 9.37, 7.52], [8.43, 4.71, 7.53], [0.03, 0.02, 7.48], [4.28, 4.67, 7.49], [4.26, 2.34, 7.91], [0.02, 2.36, 7.91], [2.06, 7.97, 8.43], [6.31, 6.1, 8.42], [2.13, 1.18, 8.74], [6.38, 3.51, 8.73], [4.92, 7.91, 9.81], [0.66, 6.17, 9.8], [7.52, 8.16, 9.78], [3.28, 5.92, 9.78], [5.21, 1.23, 9.85], [0.96, 3.46, 9.85], [7.8, 1.49, 9.9], [3.55, 3.21, 9.9], [2.1, 8.08, 10.99], [6.35, 6.0, 10.99], [2.15, 1.5, 11.28], [6.4, 3.19, 11.28], [8.45, 7.04, 11.92], [4.2, 7.04, 11.92], [8.5, 0.0, 11.97], [4.25, 4.69, 11.97], [4.25, 0.0, 11.97], [8.5, 4.69, 11.97], [0.05, 2.35, 12.02], [4.3, 2.35, 12.02], [6.34, 7.93, 12.67], [2.09, 6.14, 12.67], [6.4, 1.28, 12.94], [2.15, 3.41, 12.94], [0.69, 7.95, 14.05], [4.96, 6.18, 14.02], [3.24, 8.07, 14.0], [7.5, 6.02, 14.03], [0.98, 1.3, 14.1], [5.28, 3.38, 14.06], [3.55, 1.49, 14.09], [7.81, 3.22, 14.09], [6.36, 8.14, 15.27], [2.11, 5.98, 15.22], [6.45, 1.48, 15.55], [2.2, 3.08, 15.63], [4.16, 7.02, 16.12], [8.42, 7.06, 16.18], [4.13, 0.02, 16.05], [8.49, 4.68, 16.03], [0.13, 0.02, 16.18], [4.33, 4.68, 16.02], [4.38, 2.34, 16.26], [0.06, 2.35, 16.29], [2.08, 7.95, 17.0], [6.33, 6.04, 16.89], [2.48, 1.13, 17.87], [6.53, 3.42, 17.37], [4.46, 7.97, 18.19], [0.31, 6.24, 18.24], [7.16, 8.19, 18.15], [3.0, 5.71, 17.97], [5.37, 1.08, 18.11], [1.04, 3.59, 18.18], [8.26, 1.39, 18.33], [3.99, 3.39, 18.26], [8.34, 4.22, 31.49], [8.34, 5.8, 29.19], [8.33, 2.68, 26.93], [8.32, 4.28, 24.68], [8.3, 5.84, 22.4], [1.28, 5.13, 20.08], [8.34, 8.91, 31.49], [8.34, 1.1, 29.19], [8.33, 7.37, 26.93], [8.34, 8.97, 24.67], [8.32, 1.18, 22.39], [1.18, 0.43, 19.94], [6.92, 1.88, 31.49], [6.92, 3.45, 29.19], [6.92, 0.34, 26.93], [6.9, 1.92, 24.68], [6.86, 3.54, 22.39], [8.24, 2.88, 20.16], [5.5, 4.22, 31.49], [5.5, 5.8, 29.19], [5.5, 2.68, 26.93], [5.49, 4.28, 24.67], [5.51, 5.86, 22.34], [6.83, 5.15, 19.12], [6.92, 6.57, 31.49], [6.92, 8.14, 29.19], [6.92, 5.03, 26.93], [6.9, 6.62, 24.68], [6.89, 8.23, 22.41], [8.31, 7.43, 20.19], [5.5, 8.91, 31.49], [5.5, 1.1, 29.19], [5.5, 7.37, 26.93], [5.48, 8.97, 24.67], [5.47, 1.17, 22.33], [6.87, 0.43, 20.0], [4.09, 1.88, 31.49], [4.08, 3.45, 29.19], [4.08, 0.34, 26.93], [4.08, 1.93, 24.65], [4.07, 3.51, 22.35], [5.53, 2.8, 19.94], [2.67, 4.22, 31.49], [2.67, 5.8, 29.19], [2.66, 2.68, 26.93], [2.66, 4.27, 24.67], [2.68, 5.88, 22.33], [4.12, 5.1, 20.03], [4.09, 6.57, 31.49], [4.08, 8.14, 29.19], [4.08, 5.03, 26.93], [4.07, 6.63, 24.66], [4.06, 8.19, 22.31], [5.56, 7.38, 20.08], [2.67, 8.91, 31.49], [2.67, 1.1, 29.19], [2.66, 7.37, 26.93], [2.66, 8.97, 24.64], [2.65, 1.18, 22.33], [3.98, 0.34, 19.95], [1.25, 1.88, 31.49], [1.25, 3.45, 29.19], [1.25, 0.34, 26.93], [1.25, 1.93, 24.67], [1.25, 3.53, 22.4], [2.59, 2.72, 19.96], [1.25, 6.57, 31.49], [1.25, 8.14, 29.19], [1.25, 5.03, 26.93], [1.26, 6.62, 24.66], [1.28, 8.21, 22.33], [2.5, 7.51, 19.5]], "relaxed_positions_A": [[6.35, 8.01, 6.93], [2.1, 6.08, 6.91], [6.36, 1.52, 7.29], [2.1, 3.17, 7.29], [4.19, 7.02, 7.8], [8.45, 7.05, 7.8], [4.17, 9.37, 7.52], [8.43, 4.71, 7.53], [0.03, 0.02, 7.48], [4.28, 4.67, 7.49], [4.26, 2.34, 7.91], [0.02, 2.36, 7.91], [2.06, 7.97, 8.43], [6.31, 6.1, 8.42], [2.13, 1.18, 8.74], [6.38, 3.51, 8.73], [4.92, 7.91, 9.81], [0.66, 6.17, 9.8], [7.52, 8.16, 9.78], [3.28, 5.92, 9.78], [5.21, 1.23, 9.85], [0.96, 3.46, 9.85], [7.8, 1.49, 9.9], [3.55, 3.21, 9.9], [2.1, 8.08, 10.99], [6.35, 6.0, 10.99], [2.15, 1.5, 11.28], [6.4, 3.19, 11.28], [8.45, 7.04, 11.92], [4.2, 7.04, 11.92], [8.5, 0.0, 11.97], [4.25, 4.69, 11.97], [4.25, 0.0, 11.97], [8.5, 4.69, 11.97], [0.05, 2.35, 12.02], [4.3, 2.35, 12.02], [6.34, 7.93, 12.67], [2.09, 6.14, 12.67], [6.4, 1.28, 12.94], [2.15, 3.41, 12.94], [0.68, 7.95, 14.06], [4.96, 6.16, 14.03], [3.23, 8.07, 14.02], [7.5, 6.0, 14.04], [0.97, 1.28, 14.13], [5.29, 3.39, 14.08], [3.56, 1.51, 14.13], [7.82, 3.22, 14.12], [6.34, 8.14, 15.28], [2.09, 5.96, 15.23], [6.44, 1.46, 15.57], [2.19, 3.08, 15.67], [4.15, 7.01, 16.14], [8.43, 7.06, 16.21], [4.14, 0.01, 16.07], [8.48, 4.68, 16.07], [0.08, 0.02, 16.21], [4.3, 4.66, 16.04], [4.37, 2.33, 16.3], [0.06, 2.34, 16.35], [2.07, 7.96, 16.95], [6.32, 6.02, 16.87], [2.42, 1.15, 17.84], [6.52, 3.41, 17.4], [4.46, 7.95, 18.22], [0.33, 6.3, 18.31], [7.12, 8.18, 18.21], [3.04, 5.69, 18.02], [5.33, 1.05, 18.17], [1.02, 3.62, 18.24], [8.22, 1.44, 18.41], [3.98, 3.37, 18.3], [8.33, 4.23, 31.52], [8.33, 5.8, 29.22], [8.32, 2.69, 26.96], [8.32, 4.25, 24.72], [8.3, 5.84, 22.48], [1.33, 5.17, 20.14], [8.33, 8.92, 31.52], [8.33, 1.11, 29.22], [8.32, 7.38, 26.96], [8.35, 8.95, 24.71], [8.32, 1.19, 22.47], [1.14, 0.48, 19.99], [6.91, 1.89, 31.52], [6.91, 3.46, 29.22], [6.91, 0.35, 26.96], [6.9, 1.9, 24.71], [6.85, 3.53, 22.46], [8.23, 2.95, 20.25], [5.49, 4.23, 31.52], [5.49, 5.8, 29.22], [5.49, 2.69, 26.96], [5.48, 4.27, 24.71], [5.5, 5.85, 22.41], [6.85, 5.2, 19.12], [6.91, 6.58, 31.52], [6.91, 8.15, 29.22], [6.91, 5.04, 26.96], [6.9, 6.61, 24.71], [6.89, 8.23, 22.49], [8.29, 7.45, 20.3], [5.49, 8.92, 31.52], [5.49, 1.11, 29.22], [5.49, 7.38, 26.96], [5.48, 8.96, 24.7], [5.46, 1.18, 22.37], [6.86, 0.44, 20.07], [4.08, 1.89, 31.52], [4.08, 3.46, 29.22], [4.07, 0.35, 26.96], [4.08, 1.92, 24.68], [4.07, 3.51, 22.41], [5.56, 2.81, 19.96], [2.66, 4.23, 31.52], [2.66, 5.8, 29.22], [2.66, 2.69, 26.96], [2.66, 4.27, 24.7], [2.68, 5.89, 22.4], [4.14, 5.09, 20.13], [4.08, 6.58, 31.52], [4.08, 8.15, 29.22], [4.07, 5.04, 26.96], [4.06, 6.62, 24.7], [4.07, 8.2, 22.38], [5.53, 7.37, 20.15], [2.66, 8.92, 31.52], [2.66, 1.11, 29.22], [2.66, 7.38, 26.96], [2.67, 8.96, 24.67], [2.66, 1.17, 22.37], [3.93, 0.3, 20.02], [1.24, 1.89, 31.52], [1.24, 3.46, 29.22], [1.24, 0.35, 26.96], [1.26, 1.92, 24.7], [1.25, 3.54, 22.45], [2.6, 2.72, 20.03], [1.24, 6.58, 31.52], [1.24, 8.15, 29.22], [1.24, 5.04, 26.96], [1.26, 6.61, 24.7], [1.29, 8.22, 22.38], [2.39, 7.57, 19.38]], "largest_force_eV_per_A": 0.06}, "run_times": ["structure search with the learned potential PET-MAD and D3 (144 atoms): 282 s on 16 vCPUs (AMD EPYC).", "r²SCAN+rVV10 relaxation of a slab in our DFT code, 5 runs (72 to 144 atoms): 60 to 441 s each on 16 vCPUs (AMD EPYC, Intel Xeon).", "r²SCAN+rVV10 single point of a slab in our DFT code, 5 runs (72 to 144 atoms): 58 to 537 s each on 16 vCPUs (AMD EPYC, Intel Xeon)."]}